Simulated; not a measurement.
{"formula": "Ba2ZnGe2O7", "space_group": "P-42_1m", "property": "point defect", "of": {"defect": "Al on Ge's site"}, "method": {"name": "r²SCAN supercell at one k-point, searched from several starting structures in PBEsol, relaxed in VASP, given its energies by single points in our DFT code, corrected for its size, and set against HSE06's band edges", "program": "VASP 6.6.1 for the supercells' structures, with our DFT code for their energies, our DFT code for the band edges and the permittivity, and pydefect 0.10.1 for the correction", "known_error": "Twenty-four acceptors' levels were 0.26 eV from measured ones on average, and mostly too deep, and localised holes were up to 0.8 eV too deep; formation energies were 0.5 eV off for Schottky and Frenkel pairs, nearly all in halides, and a like calculation of neutral oxygen vacancies was 0.8 eV off. All those tests but the oxygen vacancies' had VASP's energies for the supercells, and not our DFT code's. The cells weren't relaxed again in our DFT code, which would usually change the energies only slightly. A capture's relaxation and emission peak are more sensitive to that."}, "notes": ["Charges from +1 to −1 were calculated, in a supercell of 48 atoms whose images lie 10.1 Å apart. There, at one mean-value k-point, away from Γ, VASP relaxed eleven defect structures with PBEsol, and then, with r²SCAN, the best at each charge that the defect held. A relaxation stops, often at its first step in the second functional, once it is predicted to gain under 4 meV more in the first or 8 meV in the second, and that gain is counted. One that runs out of steps may have up to 50 meV left. The size correction (after Kumagai and Oba) uses a static permittivity of 7.9 to 9.5 by axis.", "This Al has no valence electron left to give once the defect's charge is −1, so at +1 the further holes are on the host's atoms. Only the nearest neighbours are listed, so longer bonds may be left out. HSE06 often makes so wide a gap too narrow, by a few tenths of an eV or, in the widest, by over 2 eV, so levels may lie further from one edge or both than is given, and one just inside the true gap may be missed. The edges' error also passes into the formation energies of charged states, and of those with a shallow or localised carrier.", "The remaining notes are on the crystal's structure and ground state.", "The gap in r²SCAN is typically 20 to 30% too narrow, by our tests."], "values": {"host_band_gap_eV": 5.04, "stable_charges": [1, 0, -1], "transition_levels": [{"charges": "+1/0", "above_valence_band_eV": null, "below_conduction_band_eV": null}, {"charges": "0/-1", "above_valence_band_eV": 1.64, "below_conduction_band_eV": 3.4, "kind": "hole localised at the defect"}], "formation_energy_with_fermi_level_at_valence_band_top_eV": {"+1": null, "0": 1.65, "-1": 3.29}, "formation_energy_with_fermi_level_in_mid_gap_eV": 0.77, "growth_for_these_energies": {"favours_the_defect": "most", "chemical_potentials_from_elements_at_0_K_eV": {"Al": -6.85, "Ge": -4.08}, "in_equilibrium_with": ["O₂ gas at 1000 K and 1 bar", "solid ZnO from the Materials Project", "solid ZnAl₂O₄ from the Materials Project", "solid Ba₂GeO₄ from the Materials Project"]}, "unpaired_electrons": {"+1": null, "0": 1, "-1": 0}, "capture_of_a_carrier": {"charge_before": 0, "captures": "electron", "zero_phonon_line_eV": 3.4, "relaxation_energy_eV": 1.1, "mean_phonon_energy_meV": 50, "huang_rhys_factor": 21.7, "classical_barrier_to_nonradiative_capture_eV": 1.21, "emission_peak_if_radiative_eV": 2.3, "emission_width_at_300_K_eV": 0.64}}, "structure": {"cell": {"a": 8.364, "c": 5.574}, "sites": [["Ba", "4e", 0.1652, 0.6652, 0.4924], ["Zn", "2a", 0, 0, 0], ["Ge", "4e", 0.3587, 0.8587, 0.0387], ["O", "2c", 0, 0.5, 0.8421], ["O", "4e", 0.3614, 0.8614, 0.7295], ["O", "8f", 0.0798, 0.183, 0.8134]], "relaxed_in": "r²SCAN", "starting_structure": "a calculated one from the Materials Project"}, "ground_state": {"method": "r²SCAN", "program": "our DFT code", "energy_above_hull_meV_per_atom": 0, "magnetic_order": "none"}, "notes_on_the_results": {"notes": ["Aligned by the mean electrostatic potential, HSE06's valence-band top lies 0.92 eV below r²SCAN's, and its conduction-band bottom 0.37 eV above r²SCAN's, whose gap is 3.75 eV with the supercell's settings. Unless it is said below, a deep level stays put while those edges move, so its depth changes by that edge's shift.", "The formation energies and levels are from single points in our DFT code with r²SCAN, at the same k-point, on the structures that VASP relaxed: the perfect cell's and the defect's at charges of +1, 0 and −1, and also as the trapped hole distorts it. The elements' energies are our DFT code's too, as the chemical potentials are. The structures, the spins, the orbitals that decide which states count and the relaxation that follows a capture are VASP's. So are r²SCAN's own gap and band edges above, and the energy by which the perfect crystal traps a carrier, which therefore compares only roughly with the energies here.", "The level (+1/0) isn't settled, since if the localised hole comes out too deep, it comes out too near the valence band. At the level (0/−1) the hole is localised on a single O (one with 1 Al and 3 Ba neighbours). Its energy is taken from the orbital that it empties, in the distorted cell with that orbital filled, since r²SCAN would spread it out, and moves with the valence-band top from r²SCAN to HSE06.", "At a charge of −1, it has 4 O at 1.73 to 1.77 Å, where Ge had 4 O at 1.72 to 1.80 Å. At a charge of +1, it has 4 O at 1.69 to 1.79 Å, where Ge had 4 O at 1.72 to 1.80 Å, and lies 0.4 Å off the site, and 2 O atoms have moved 0.8 to 0.9 Å off their sites, and two O have formed a bond of 1.55 Å. At a charge of 0 the defect has the localised hole. 82% of its orbital is on one O, with 6% on another O nearby. The first O's bond to Al, of 1.73 Å, lengthens by 0.05 Å, and its 3 bonds to Ba, of 2.60 to 2.74 Å, lengthen by between 0.14 and 0.26 Å.", "At a charge of 0 the defect can capture an electron from the conduction-band bottom, which frees 3.40 eV. The atoms then move, by 3.8 amu^½ Å in mass-weighted distance, and give 1.10 eV to phonons, so the emission peaks at 2.30 eV. Of that relaxation, 0.44 eV is the correction for the cell's size, mostly for the ions' polarisation beyond it. The motion and its forces are only those within the cell. By the forces that set off that motion, the phonons' mean energy is 50 meV, and so the Huang–Rhys factor is 22. That makes the band 0.55 eV wide at half its height in the cold, and 0.64 eV at 300 K. The two states' parabolas cross 1.2 eV up, which is the classical barrier to capture without light. Any error in HSE06's gap passes into these energies. Stiff modes rule the phonons' mean energy, so the Huang–Rhys factor is a lower bound. In our tests in GaN, this method's emission peaks were 0.15 to 0.9 eV too low.", "By this method a hole also traps itself in the perfect crystal, by 0.68 eV, so no more than the rest of its depth binds it to the defect.", "O₂ is taken as no richer than at 1000 K and 1 bar, and all else is at 0 K. With the Fermi level less than 1.75 eV below the conduction-band bottom its energy is below zero, so it would form until it had pushed the Fermi level back.", "With two or more holes, this defect may have a lower structure than the search found, since two O atoms can then bond, and not every pair was tried. So the values that this is likeliest to change aren't given, and the others are for the structures that were found."]}, "run_times": {"this_property": ["Our DFT code, r²SCAN single point, 6 runs: from 19 s (48 atoms, 1 k-point, charged cell) to 57 s (48 atoms, 1 k-point, spin-polarised) on 4 vCPUs, summing to 3.4 min.", "Our DFT code, HSE06 single point (24 atoms, 16 k-points): 74 s on 16 vCPUs (AMD EPYC).", "Our DFT code, r²SCAN single point with band energies, 2 runs (24 atoms, 54 k-points): 30 s (bands at 4 k-points) and 44 s (bands at 12 k-points) on 4 vCPUs.", "Our DFT code, r²SCAN DFPT Γ-point phonons, permittivity and Born charges with their ground state (24 atoms, 24 k-points, further k-points of its own for the field's response): 79 s on 16 vCPUs (AMD EPYC).", "pydefect, finite-size charge corrections, 19 runs: 2 to 4 s each on 4 vCPUs (AMD EPYC), summing to 47 s.", "Its runs, timed or not, include those on the perfect crystal, and any on an element, but not those behind its hull of competing phases."]}}